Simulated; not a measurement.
{"formula": "Sr2Pt6AlP", "space_group": "R-3m", "property": "electric field gradients and quadrupole couplings", "method": {"name": "r²SCAN", "program": "dft", "known_error": "In our tests on 74 crystals, 83 quadrupole couplings of various elements lay typically 10% from the measured ones, and within 25% four times in five, though small ones can be far off."}, "notes": ["The gradients are for atoms at rest. Vzz is the tensor's principal value of largest size. A coupling is the size of eQVzz/h, for the isotope's tabulated quadrupole moment Q (Stone, IAEA, INDC(NDS)-0833, 2021).", "Spin–orbit coupling is left out, which can move the gradients at and beside Pt. In our tests it moved some heavy elements' by next to nothing, and Bi's in Bi₂Se₃ by over half."], "caution": "Some of these results are doubtful; see the notes after them.", "structure": {"cell": {"a": 6.476, "c": 16.799}, "sites": [["Sr", "6c", 0, 0, 0.2877], ["Pt", "18h", 0.139, 0.861, 0.1159], ["Al", "3a", 0, 0, 0], ["P", "3b", 0, 0, 0.5]], "relaxed_in": "r²SCAN", "starting_structure": "a calculated one from the Alexandria database"}, "values": {"sites": {"Sr": {"Vzz_1e21_V_per_m2": -2.41, "asymmetry": 0.0, "isotope": "87Sr", "quadrupole_coupling_size_MHz": 17.7, "highest_NQR_line_MHz": 2.96}, "Pt": {"Vzz_1e21_V_per_m2": null}, "Al": {"Vzz_1e21_V_per_m2": -4.58, "asymmetry": 0.0, "Vzz_axis": "along c", "isotope": "27Al", "quadrupole_coupling_size_MHz": 16.2, "highest_NQR_line_MHz": 4.87}, "P": {"Vzz_1e21_V_per_m2": 1.45, "asymmetry": 0.0}}}, "ground_state": {"method": "r²SCAN", "program": "dft", "energy_above_hull_meV_per_atom": 77, "magnetic_order": "none"}, "notes_on_the_results": {"notes": ["In 10²¹ V/m², Vzz comes out as −22.5 (asymmetry 0.66) at Pt. That isn't given as a value, since it's what is left of large parts that cancel, on which our codes have disagreed.", "By Löwdin's projections, Al's p orbital along the axis of Vzz holds 0.96 electrons, and the two across it 0.72 each on average. These counts move charge from anions to cations, so they compare only between sites with like neighbours, and to about 0.03 electron. In our tests such counts followed large changes of a gradient, but not always those of about 10%.", "At Sr and P, a coarser mesh of k-points may change the gradient by up to a quarter, or by 0.04 × 10²¹ V/m² where it is small."]}, "run_times": {"this_property": ["r²SCAN single point with electric field gradients, 2 runs (10 atoms): 9 s (1,024 k-points) and 23 s (13×13×13 k-mesh) on 16 vCPUs.", "r²SCAN single point (10 atoms, 448 k-points): 38 s on 4 vCPUs (Intel Xeon).", "Together these used 11 vCPU-minutes."]}}